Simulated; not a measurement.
{"formula": "TiWP2", "space_group": "P-3m1", "property": "relaxed structure and formation energy", "method": {"name": "r²SCAN", "program": "our DFT code", "known_error": "On compounds other than oxides and halides in our tests, it missed measured formation enthalpies by 0.06 eV per atom and volumes by 1.6% on average. Its competing phases and elements may have used any of our builds. Put on one zero, their energies agreed within 0.13 meV per atom in nine of ten, but about one magnetic run in fifty ended in another state."}, "notes": ["A learned potential took the relaxation's first steps, and DFT finished it. No distortion of lower symmetry was looked for, except any that an order of spins or orbitals brings, so the crystal may be unstable against one.", "The values with spin–orbit coupling rest on a further run, with no atom moved. All the others leave it out. In our tests on six compounds, our DFT code and VASP differed by 0.01 eV per atom on average in the coupling's effect on the formation energy.", "The hull is built from a list of measured and predicted phases of these elements, in the same method. Most of those were relaxed by a learned potential and then loosely by DFT, which in a few left the potential's cell as it was.", "In our tests the cohesive energies of 22 transition metals missed by 0.4 eV per atom on average, and a compound carries its elements' errors in proportion.", "The states at the Fermi level are averaged over about 0.1 eV.", "The formation energy is relative to ω-Ti (lower in r²SCAN than its usual form), bcc W and black P (measured enthalpies usually start from red P or else from white P, which lies higher)."], "structure": {"cell": {"a": 3.235, "c": 6.498}, "sites": [["Ti", "1a", 0, 0, 0], ["W", "1b", 0, 0, 0.5], ["P", "2d", "1/3", "2/3", 0.2513]], "relaxed_in": "r²SCAN", "before_relaxation": {"source": "a calculated one from the Alexandria database", "space_group": "P-3m1", "cell": {"a": 3.232, "c": 6.555}, "sites": [["Ti", "1a", 0, 0, 0], ["W", "1b", 0, 0, 0.5], ["P", "2d", "1/3", "2/3", 0.2504]]}}, "values": {"formation_energy_eV_per_atom": -0.81, "energy_above_hull_meV_per_atom": 69, "cohesive_energy_eV_per_atom": 5.67, "band_gap_eV": 0.0, "states_at_fermi_level_per_eV_per_atom": 0.41, "unenhanced_sommerfeld_coefficient_mJ_per_K2_per_mol_of_atoms": 0.98, "density_g_per_cm3": 8.28, "volume_Å3_per_atom": 14.73, "magnetic_order": "none", "formation_energy_with_spin_orbit_eV_per_atom": -0.797, "band_gap_with_spin_orbit_eV": 0.0, "states_at_fermi_level_with_spin_orbit_per_eV_per_atom": 0.37, "dimensions_of_bonding": 3, "is_polar": false, "nearest_neighbours_Å": {"W–P": 2.47, "Ti–P": 2.48}, "neighbours": {"Ti": "6 P at 2.48 Å, 6 Ti at 3.24 Å and 2 W at 3.25 Å [TiP₆ octahedron, angles 81 to 99°]", "W": "6 P at 2.47 Å, 6 W at 3.24 Å and 2 Ti at 3.25 Å [WP₆ octahedron, angles 82 to 98°]", "P": "3 W at 2.47 Å and 3 Ti at 2.48 Å"}, "lowest_mixture_of_other_formulas": [{"formula": "TiP", "space_group": "P6_3/mmc", "share_of_atoms": 0.5, "formation_energy_eV_per_atom": -1.314, "structure_is_from": "the Materials Project"}, {"formula": "WP", "space_group": "P-6m2", "share_of_atoms": 0.5, "formation_energy_eV_per_atom": -0.426, "structure_is_by_analogy": true}], "energy_above_that_mixture_meV_per_atom": 60}, "notes_on_the_results": {"notes": ["Through its 6 P, Ti shares faces with 2 W, edges with 6 Ti, and corners with 12 W. Through its 6 P, W shares faces with 2 Ti, edges with 6 W, and corners with 12 Ti.", "The crystal lies 69 meV per atom above another structure of this formula, one from the Materials Project in space group Imm2. That structure has a formation energy of −0.880 eV per atom and 14.7 Å³ per atom, and is listed with 4 atoms in its primitive cell. On its own mesh of k-points, that structure's gap is zero in r²SCAN.", "No lower state came from starting with parallel or opposed spins."]}, "run_times": {"relaxation_and_ground_state": ["The learned potential PET-MAD, first guess at the structure, which DFT may not use (4 atoms): 14 s on 4 vCPUs (Intel Xeon).", "Our DFT code, r²SCAN single point, 8 runs: from 7 s (4 atoms, 576 k-points, light settings) to 29 s (8 atoms, 288 k-points, spin-polarised, light settings) on 4 vCPUs (Intel Xeon), summing to 1.7 min.", "Our DFT code, r²SCAN relaxation (4 atoms, 864 k-points, 6 steps): 14 s on 4 vCPUs (Intel Xeon).", "Our DFT code, r²SCAN relaxation (4 atoms, 4,320 k-points, 6 steps): 8 s on 16 vCPUs (AMD EPYC).", "Our DFT code, r²SCAN single point with band energies (4 atoms, 864 k-points, bands at 406 k-points): 14 s on 4 vCPUs (Intel Xeon).", "Our DFT code, r²SCAN single point with density of states (4 atoms, 2,700 k-points): 23 s on 4 vCPUs (Intel Xeon).", "Our DFT code, r²SCAN+SOC single point with density of states (4 atoms, 2,700 k-points): 8 s on 16 vCPUs (AMD EPYC).", "Together these used 15 vCPU-minutes."]}}